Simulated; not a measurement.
{"formula": "CrRh2Te4", "space_group": "C2/m", "property": "orbital make-up of the electronic states", "method": {"name": "r²SCAN, with Löwdin's projections of the states", "program": "our DFT code", "known_error": "In our tests on 61 crystals, our DFT code and VASP agreed within 0.05 eV on a centre and 1 point on a share nine times in ten, but another choice of orbitals often changes a share by 10 to 60% of itself, and typically moves a centre by 0.1 eV, or by 0.3 for an early metal's d and 0.7 for a metal's p."}, "notes": ["Our DFT code projects the states on free atoms' orbitals, made orthogonal by Löwdin's method, and our own script averages over energy, so counts and shares are approximate.", "A shell's centre is the mean energy of the middle 80% of its filled states, over all its element's atoms, and its marks are the means around their 10% and 90% points. Its count includes its share of the bonds, so a formally empty shell has one too.", "Energies are from the Fermi level, and states are counted down to −12 eV, or −17 for Cr 3d, Te 5s and Te 5p. A shell may have gaps between its marks, so its centre is a mean and needn't be a level. Weight in a distant band can pull a mark far out, and the centre too.", "Densities of states are of both spins, and are converged to about 5%, except beside narrow peaks and in dips. Those at the Fermi level are averaged over about 0.1 eV, so beside a steep edge they take in its tail.", "The rest of the states lies in shells that aren't named, such as most elements' outer s, or in no orbital, as between the atoms. Most metals' empty p shells aren't projected on, so their neighbours' counts and shares take in part of that weight.", "These states are calculated without spin–orbit coupling, which would split Te 5p.", "The remaining notes are on the crystal's structure and ground state.", "A non-collinear magnetic order, of which none was calculated, may be lower.", "r²SCAN can give a metal moments that are too large, or that the real one lacks, and can choose the wrong order."], "values": {"filled_shells": {"Cr 3d": {"electrons_per_atom": 4.9, "centre_eV": -2.27, "lower_mark_eV": -4.6, "upper_mark_eV": -0.8}, "Rh 4d": {"electrons_per_atom": 8.3, "centre_eV": -2.97, "lower_mark_eV": -5.1, "upper_mark_eV": -1.4}, "Te 5s": {"electrons_per_atom": 1.8, "centre_eV": -12.1, "lower_mark_eV": -13.0, "upper_mark_eV": -8.6}, "Te 5p": {"electrons_per_atom": 4.2, "centre_eV": -3.87, "lower_mark_eV": -5.9, "upper_mark_eV": -1.2}}, "states_at_the_fermi_level_per_eV_per_atom": 0.33, "mean_states_per_eV_per_atom_in_ranges_from_the_fermi_level": {"−1.5 to 0 eV": 0.54, "−0.3 to 0 eV": 0.27, "0 to 0.3 eV": 0.4, "0 to 1.5 eV": 0.61}, "shares_at_the_fermi_level_percent": {"Te 5p": 42, "Rh 4d": 26, "Cr 3d": 23, "Te 5s": 6, "the rest": 4}, "states_at_the_fermi_level_per_eV_per_atom_of_its_element": {"Cr 3d": 0.52, "Rh 4d": 0.3, "Te 5s": 0.032, "Te 5p": 0.24}}, "structure": {"cell": {"a": 13.429, "b": 4.037, "c": 7.032, "beta": 120.97}, "sites": [["Cr", "2a", 0, 0, 0], ["Rh", "4i", 0.2529, 0, 0.2632], ["Te", "4i", 0.1334, 0, 0.4688], ["Te", "4i", 0.3666, 0, 0.0344]], "relaxed_in": "r²SCAN", "starting_structure": "a calculated one from the Materials Project"}, "ground_state": {"method": "r²SCAN", "program": "our DFT code", "energy_above_hull_meV_per_atom": 12, "magnetic_order": "antiferromagnetic"}, "notes_on_the_results": {"notes": ["Within 1.5 eV of the Fermi level the density of states, per eV and atom and averaged over about 0.1 eV, is highest (0.98) at the lower end of that range. Within 1.5 eV of the Fermi level it is lowest (0.27) at −0.20 eV."]}, "run_times": {"this_property": ["Our DFT code, r²SCAN single point with density of states (14 atoms, 9×9×9 k-mesh, 17×17×17 k-mesh for the density of states, spin-polarised): 9.2 min on 16 vCPUs (AMD EPYC)."]}}